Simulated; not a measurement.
{"formula": "NaAlUO5", "space_group": "C2/c", "property": "effective masses", "method": {"name": "r²SCAN without spin–orbit coupling or phonons, as the bare bands' conductivity masses, averaged over each edge's carriers at 300 K", "program": "The DFT code and BoltzTraP2 26.3.1"}, "notes": ["A carrier's mass is the harmonic mean over directions.", "The distance to the next band is the least at one k-point, among the states within 0.1 eV of the edge.", "A density-of-states mass gives the effective density of states at 300 K, and can lie under the conductivity mass where a band isn't parabolic.", "Values are capped at 50 mₑ. A heavier mass is only rough, and the interpolation's noise can make it far too light.", "In reality an actinide's 5f bands are much changed by spin–orbit coupling and by correlation, which are left out, so the figures for any edge that is made of them are only a rough guide.", "Coordinates of k are in the reciprocal axes of the conventional cell.", "The remaining notes are on the crystal's structure and ground state.", "Where empty 5f levels set the gap, that in r²SCAN can be far narrower than a hybrid functional's, and we haven't tested it against measurement.", "With spin–orbit coupling a gap in r²SCAN is usually too narrow, so it needn't be nearer the real one than the gap without."], "caution": "Some of these results are doubtful; see the notes after them.", "values": {"electron_mass_mₑ": "over 50", "electron_masses_by_direction_mₑ": {"along c": "over 50", "along b": "over 50", "normal to the bc plane": "over 50"}, "electron_density_of_states_mass_mₑ": 43, "effective_density_of_conduction_states_at_300_K_per_cm3": 7.1e+21, "conduction_bottom_at": "Γ", "distance_to_the_next_conduction_band_eV": 0.0, "hole_mass_mₑ": 3.9, "hole_masses_by_direction_mₑ": {"at 16° from c": 2.7, "along b": 4.0, "at 16° from the normal to the bc plane": 7.1}, "hole_density_of_states_mass_mₑ": 9.5, "effective_density_of_valence_states_at_300_K_per_cm3": 7.4e+20, "valence_top_at": "near k = (0.22, 0, 0.02)", "distance_to_the_next_valence_band_eV": 0.01}, "structure": {"cell": {"a": 6.983, "b": 9.152, "c": 7.847, "beta": 115.26}, "sites": [["Na", "4e", 0, 0.3373, 0.25], ["Al", "4e", 0, 0.6852, 0.25], ["U", "4a", 0, 0, 0], ["O", "4e", 0, 0.0843, 0.25], ["O", "8f", 0.1038, 0.2013, 0.6277], ["O", "8f", 0.1905, 0.4352, 0.907]], "relaxed_in": "r²SCAN", "starting_structure": "a calculated one from the Alexandria database"}, "ground_state": {"method": "r²SCAN", "program": "dft", "energy_above_hull_meV_per_atom": 70, "magnetic_order": "none"}, "notes_on_the_results": {"notes": ["The conduction band comes within 0.02 eV of its bottom at a point near k = (0.22, 0, 0.02) too.", "Electrons, whose edge lies at Γ: 67 mₑ along c, 1600 along b and 2900 normal to the bc plane, with a harmonic mean of 190. Their band comes within 0.02 eV of that edge at a point near k = (0.22, 0, 0.02), where the gap counts as direct. Their density-of-states mass, with all bands and valleys, is 43.0 mₑ. At the edge's own wavevector, the next band lies 0.05 eV higher. Among the states within 0.1 eV of the edge, that vertical distance falls to zero.", "HSE06 puts the conduction bottom at zone-boundary point k = (0.5, 0.5, 0), so the electrons' masses may differ from these.", "HSE06 puts the valence top near k = (0.4, 0, −0.67), so the holes' masses may differ from these.", "With spin–orbit coupling the conduction bottom is at a point near k = (0.39, 0, 0.04), so the electrons' masses may differ from these."], "on_the_method": {"known_error": "We have no test on bands as narrow as its electrons' and holes', whose masses depend strongly on the functional, and whose real carriers often hop as small polarons."}}, "run_times": {"this_property": ["r²SCAN single point with band energies, 5 runs (16 atoms, 45 k-points): from 8 s (bands at 75 k-points) to 23 s (bands at 320 k-points) on 16 vCPUs (Intel Xeon), summing to 86 s.", "r²SCAN single point with band energies (16 atoms, 45 k-points, bands at 1 k-point): 8 s on 4 vCPUs (Intel Xeon).", "BoltzTraP2, band interpolation and Boltzmann transport (16 atoms, 7 bands, 585 irreducible k-points): 12 s on 4 vCPUs (AMD EPYC).", "Together these used 24 vCPU-minutes."]}}